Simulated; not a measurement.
{"step": "CHCHCCCHC* → CHCHC* + CCHC*", "face": "Ir(211)", "about": "Part of a network of reactions for the thermal atomic layer deposition of Ir on itself. The slab was cut from the crystal at rev-vdW-DF2's lattice (a = 3.859 Å), and is 8.5 Å thick, with its lowest 50% of atoms held. It has (111) terraces three atoms wide, between (100) steps. In rev-vdW-DF2's tests of this slab with Cl, CO and an adatom, a finer k-mesh than the energies' moved an energy of adsorption by up to 0.008 eV (0.4%), a wider cell (where the site was the same) by 0.009 eV (0.5%), and more held layers by 0.02 eV (1.2%), where the percentages are of those energies' mean size.", "method": "Plane-wave PAW DFT in our DFT code. rev-vdW-DF2 made the structures and vibrations, from starts that learned potentials proposed, and r²SCAN+rVV10, optB88-vdW and RPBE are single points on those structures. optB88-vdW is close kin to rev-vdW-DF2, so their agreement shows little, and RPBE has no dispersion, so it binds large fragments too weakly. A star marks what is adsorbed. Each fragment is alone in its cell on a clean face, where a film that grows is crowded and rough. Energies are electronic, with no zero-point energy unless they say so. The slab is Ir72, with its lowest 36 atoms held, in a cell of 1.09 nm² by 25 Å, with a dipole correction. Its k-mesh is 2×2 shifted for structures and 3×3 shifted for energies, which are extrapolated from a Gaussian smearing of 0.2 eV. Each energy had a search for lower electronic states. rev-vdW-DF2's also tested for a magnet, and the other methods have spin only where it found one. Wavenumbers are with the slab held still, so by the reduced mass the stretch of a bond to one of its atoms is too low, by up to about half where that atom is much the lighter. Reactants and products are each at their lowest found, and apart, from runs that aren't among those timed here. Atoms count as bonded within 1.22 times the sum of their covalent radii plus 0.1 Å, and hollows of different stacking aren't told apart.", "search": "The learned potential PET-MAD began 18 scans and 40 guesses with the bonds half made, and refined the lowest, which it also tried at 24 other places. Another learned potential climbed from 32 copies of the lowest tops. DFT tried 2 of the lowest paths, and a lower one may exist. Moves between sites and conformers are taken to be faster than the step. One calculator jumped between all these structures, which is the likely cause of any warning on its trajectory's energy.", "known_errors": ["Against 15 barriers of small molecules on Ru, Rh, Ir and NiAl, derived from measurements (three are those of functionals that match molecular beams, one of them RPBE), the mean absolute error was 0.41 eV (46% of the mean size) in rev-vdW-DF2, 0.50 (55%) in r²SCAN+rVV10, 0.35 (39%) in optB88-vdW and 0.16 (18%) in RPBE. On average rev-vdW-DF2 put the 7 from the gas 0.56 eV (77%) too low, the 5 splittings on the surface 0.29 eV (31%) too low and the 3 recombinations 0.28 eV (22%) too high. In rev-vdW-DF2, 29 differences between them of over 0.2 eV (0.87 on average) were 58% off, and 86% had the right sign. So rev-vdW-DF2 missed our pass mark (0.2 eV and 25%, with differences under 50% off and 85% right in sign). RPBE met it. Trends between faces are barely tested. No measured case had a halogen, a precursor or a large ligand, or was on Mo or a silicide.", "A random 162 steps were searched again on PET-MAD alone, about three times as hard and from another seed. In rev-vdW-DF2 its top was over 0.1 eV lower (about 14% of a typical barrier) in 24, and that much higher in 11. Only 10 of the lower ones were converged saddles that lead to the products, and those were at most 0.5 eV lower.", "As a test of the program alone, VASP made r²SCAN+rVV10 single points on the same structures for 1099 steps of smaller fragments without spin. Its barriers differed from our DFT code's by a mean 0.004 eV (0.6% of their mean size), and by at most 0.03."], "outcome": "The top is a saddle that was converged on DFT's forces, with a negative curvature along its mode. DFT relaxations from its two sides gave the structures before and after it. Those could stop at 0.05 eV/Å, so either may be a shelf and no true minimum.", "top_above_the_reactants_eV": {"rev-vdW-DF2": 1.34, "r²SCAN+rVV10": 1.38, "optB88-vdW": 1.34, "RPBE": 1.33, "range": "0.05 eV, 4% of their mean size (0.04 eV without RPBE)"}, "reaction_energy_eV": {"rev-vdW-DF2": -0.46, "r²SCAN+rVV10": -0.62, "optB88-vdW": -0.38, "RPBE": -0.32, "range": "0.30 eV, 67% of their mean size (0.24 eV without RPBE)", "signs": "agree"}, "rates": {"about": "By transition-state theory, at kT/h over the highest in free energy of the top and the two sides, with no tunnelling, diffusion or count of equivalent paths. Where two fragments meet, a constant is per site, and is to be multiplied by both coverages. The adsorbate's atoms vibrate harmonically on a rigid slab, with imaginary modes and those under 50 cm⁻¹ raised to that, which understates the entropy of what is loosely bound.", "°C": [200, 300, 400], "forward": {"rev-vdW-DF2_zero_point_change_to_the_top_eV": -0.05, "rev-vdW-DF2_prefactor_over_the_top_at_300_°C_per_s": "6.6e+12", "log10_rate_constant_per_s": {"rev-vdW-DF2": [-1.0, 1.5, 3.2], "r²SCAN+rVV10": [-1.4, 1.2, 2.9], "optB88-vdW": [-1.0, 1.5, 3.2], "RPBE": [-0.9, 1.6, 3.3], "range": [0.5, 0.4, 0.4], "range_without_RPBE": [0.4, 0.3, 0.3]}}, "backward": {"rev-vdW-DF2_zero_point_change_to_the_top_eV": -0.03, "rev-vdW-DF2_prefactor_over_the_top_at_300_°C_per_s": "9.8e+12", "log10_rate_constant_per_s": {"rev-vdW-DF2": [-5.9, -2.6, -0.2], "r²SCAN+rVV10": [-8.0, -4.3, -1.7], "optB88-vdW": [-5.1, -1.9, 0.4], "RPBE": [-4.3, -1.2, 0.9], "range": [3.7, 3.1, 2.6], "range_without_RPBE": [2.9, 2.4, 2.1]}}}, "in_rev-vdW-DF2": {"apart": {"CHCHCCCHC*": "C to 2 Ir (×4); C to 1 Ir (×2)", "CHCHC*": "C to 3 Ir; C to 1 Ir; C to 2 Ir", "CCHC*": "C to 2 Ir; C to 1 Ir; C to 3 Ir"}, "along_the_path": {"before": {"eV_against_the_top_on_the_structures_mesh": -1.33, "parting_C4–C5_Å": 1.44, "bonded": "C to 2 Ir (×4); C to 1 Ir (×2)"}, "top": {"eV_against_the_top_on_the_structures_mesh": 0.0, "parting_C4–C5_Å": 2.09, "bonded": "C to 2 Ir (×3); C to 3 Ir; C to 1 Ir"}, "after": {"eV_against_the_top_on_the_structures_mesh": -0.93, "parting_C4–C5_Å": 2.88, "bonded": "C to 2 Ir (×2); C to 1 Ir (×2); C to 3 Ir (×2)"}}, "at_the_top": {"bonds_to_the_slab_Å": {"C1–Ir(s)": [1.96, 1.96], "C4–Ir(s)": [2.0, 2.02], "C5–Ir(s)": [1.96, 2.12, 2.23], "C6–Ir(s)": [2.2], "C8–Ir(s)": [2.02, 2.24]}, "own_bonds_Å": {"C1–C2": 1.42, "C2–H3": 1.09, "C2–C4": 1.38, "C5–C6": 1.44, "C6–H7": 1.09, "C6–C8": 1.44, "C8–H9": 1.1}, "bader_charge_e": -0.97, "bader_charges_e": {"C1": -0.32, "C2": 0.01, "H3": 0.08, "C4": -0.24, "C5": -0.33, "C6": -0.06, "H7": 0.07, "C8": -0.25, "H9": 0.06}, "work_function_eV": {"clean": 5.53, "with_it": 4.9}, "d_band_centre_of_the_bonded_atoms_when_clean_eV": -2.05, "largest_move_of_a_slab_atom_Å": 0.2, "wavenumbers_cm-1": "359i 210 237 273 329 380 403 434 441 487 505 543 583 644 733 768 872 1016 1102 1122 1181 1226 1282 1317 3002 3048 3062", "structure_Å": "C1 0.00 0.00 1.17; C2 0.90 1.01 1.58; H3 0.77 1.66 2.45; C4 1.76 1.27 0.53; C5 3.68 2.05 0.83; C6 4.44 2.66 1.88; H7 3.96 3.11 2.76; C8 5.87 2.72 1.69; H9 6.45 3.23 2.47; Ir(s) -1.63 0.23 0.10; Ir(s) 0.49 -1.56 0.09; Ir(s) 1.96 0.26 -1.21; Ir(s) 2.29 2.89 -0.53; Ir(s) 4.46 1.07 -0.69; Ir(s) 4.81 3.81 0.05; Ir(s) 6.88 1.94 0.13"}}, "run_times": ["a search for a fragment's poses with the learned potential PET-MAD (81 atoms): 618 s on 16 vCPUs (Intel Xeon).", "a search for a step's saddles with the learned potential PET-MAD (81 atoms): 1,415 s on 16 vCPUs (Intel Xeon).", "rev-vdW-DF2 search for a saddle and its ends in our DFT code, with the learned potential PET-MAD choosing the steps (81 atoms): 953 s on 16 vCPUs (Intel Xeon).", "rev-vdW-DF2 relaxation of a slab in our DFT code (72 atoms): 37 s on 16 vCPUs (AMD EPYC).", "rev-vdW-DF2 single point on a slab in our DFT code, with a search for lower electronic states, 3 runs (72 to 81 atoms): 23 to 540 s each on 16 vCPUs (AMD EPYC, Intel Xeon).", "r²SCAN+rVV10 single point on a slab in our DFT code, with a search for lower electronic states, 2 runs (72 to 81 atoms): 120 to 219 s each on 16 vCPUs (AMD EPYC).", "optB88-vdW single point on a slab in our DFT code, with a search for lower electronic states, 2 runs (72 to 81 atoms): 48 to 135 s each on 16 vCPUs (AMD EPYC, Intel Xeon).", "RPBE single point on a slab in our DFT code, with a search for lower electronic states, 2 runs (72 to 81 atoms): 37 to 52 s each on 16 vCPUs (AMD EPYC).", "searches for saddles and their ends with a learned potential, and not DFT (81 atoms): 29 s on one shared H100.", "rev-vdW-DF2 force constants of an adsorbate by finite differences in our DFT code, 2 runs (81 atoms): 1,115 to 1,853 s each on 16 vCPUs (Intel Xeon)."]}